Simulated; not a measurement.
{"formula": "BaF4", "space_group": "P2_1/m", "property": "large polarons", "method": {"name": "r²SCAN, by Fröhlich's model and Feynman's solution of it, from the band masses, the Born charges and the vibrations at Γ", "program": "dft", "known_error": "In our tests on six simple semiconductors and halides, the electrons' coupling lay within 20% of the value that follows from measurements in five (listed by Devreese, arXiv:cond-mat/0004497) and was half of it in CuCl (whose measured phonon we took from memory), and holes, edges of d or f bands and compounds of Pb, Bi or Po weren't tested."}, "notes": ["Masses are in electron masses, at the polar phonons' energy from each band edge, and α is the Fröhlich coupling. The model leaves out short-range forces, which can trap a carrier whatever its α.", "The remaining notes are on the crystal's structure and ground state.", "The gap of a halide in r²SCAN is typically 25 to 35% too narrow, by our tests."], "caution": "Some of these results are doubtful; see the notes after them.", "structure": {"cell": {"a": 4.569, "b": 4.696, "c": 6.552, "beta": 92.22}, "sites": [["Ba", "2e", 0.2491, 0.25, 0.2516], ["F", "2e", 0.1072, 0.25, 0.6792], ["F", "2e", 0.3976, 0.25, 0.8244], ["F", "2e", 0.7352, 0.25, 0.4928], ["F", "2e", 0.7657, 0.25, 0.0082]], "relaxed_in": "r²SCAN", "starting_structure": "a calculated one from the Open Quantum Materials Database"}, "values": {"electron_frohlich_coupling": null, "electron_polaron_binding_meV": null, "electron_polaron_mass_m_e": null, "hole_frohlich_coupling": null, "hole_polaron_binding_meV": null, "hole_polaron_mass_m_e": null, "mean_longitudinal_polar_phonon_meV": 38}, "ground_state": {"method": "r²SCAN", "program": "dft", "energy_above_hull_meV_per_atom": 12, "magnetic_order": "none"}, "notes_on_the_results": {"notes": ["ε∞ is 3.99 and ε₀ is 17.4, and 1/ε∞ − 1/ε₀, as a mean over directions, is 0.223. The longitudinal polar modes that screen most lie between 28 and 48 meV.", "Electrons: the conductivity mass is 3.0, and α uses ⟨√m⟩² = 6.2, over 2 bands. Summed over the polar modes, α is 12.95, and with a mean phonon of 35 meV the length √(ħ/2mω) is 4.2 Å. The polaron is bound by 729 meV, and its mass is 6600. With the band's anisotropy, the coupling is taken to add to the polaron's mass as α = 18.90 would in a round band. The bands' mixing, which is left out, would make the polaron heavier. By direction and band, the masses run from about 0.94 to 71 or more, so one mass stands for them only roughly. The polaron's binding and mass are unsure, since so strongly coupled a carrier may well trap itself and hop, which a large polaron's model doesn't describe. None of these numbers for the electrons counts as a value, since in r²SCAN another valley, or a flat stretch of the band, lies within 0.05 eV of their edge, and the model leaves that out.", "Holes: the conductivity mass is 1.1, and α uses ⟨√m⟩² = 2.5. Summed over the polar modes, α is 8.33, and with a mean phonon of 35 meV the length √(ħ/2mω) is 6.6 Å. The polaron is bound by 360 meV, and its mass is 420. With the band's anisotropy, the coupling is taken to add to the polaron's mass as α = 12.81 would in a round band. By direction and band, the masses run from about 0.34 to 19 or more, so one mass stands for them only roughly. The polaron's binding and mass are unsure, since so strongly coupled a carrier may well trap itself and hop, which a large polaron's model doesn't describe. None of these numbers for the holes counts as a value, since in r²SCAN another valley, or a flat stretch of the band, lies within 0.05 eV of their edge, and the model leaves that out.", "The lowest vibration at Γ, at 8 cm⁻¹, is too near zero to tell whether the crystal would distort.", "The remaining notes are on the crystal's structure and ground state.", "The crystal's structure is within 0.1 Å of space group R-3m.", "The crystal's relaxation began in space group P-1 with 10 atoms in the primitive cell, and ended within 0.03 Å of the higher symmetry of space group P2_1/m."]}, "run_times": {"this_property": ["r²SCAN DFPT Γ-point phonons, permittivity and Born charges with their ground state (10 atoms, 96 k-points, further k-points of its own for the field's response): 38 s on 16 vCPUs (AMD EPYC).", "r²SCAN single point with band energies, 2 runs (10 atoms, 64 k-points, bands at 393 k-points): 8 to 9 s each on 16 vCPUs (AMD EPYC).", "r²SCAN single point with band energies, 8 runs (10 atoms, 64 k-points): from 8 s (bands at 1 k-point) to 16 s (bands at 105 k-points) on 4 vCPUs (AMD EPYC), summing to 96 s.", "Together these used 21 vCPU-minutes."]}}